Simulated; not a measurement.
{"material": "amorphous Nb₂Ti₂O₉ on GaN", "family": "amorphous insulators on GaN and silicon carbide", "design": {"channel": "GaN", "host": "Ti", "guest": "Nb", "share": 0.5, "nitrogen": 0}, "what": "one periodic stack of amorphous Nb₂Ti₂O₉ and GaN(0001), with two interfaces", "formula": "Ga120Nb16Ti16H18N120O81", "method": "Quenched from the melt with the learned potential PET-MAD, and partly relaxed in r²SCAN with the channel's inner planes held. The barriers use this stack's line-up, HSE06 edges for the channel, and dielectric-dependent PBE0 edges for the vibrating glass. The channel is two mirrored halves, whose backs are capped with hydrogen and face each other across a gap.", "check_against_measurements": {"summary": "Barriers for holes were compared with 18 photoemission values from three groups, mostly of simple oxides on GaN. A change of insulator within one group's values was 0.63 eV off, against 1.03 eV for predicting no change, but among the metal oxides alone it was hardly better than predicting no change. Barriers for electrons failed the same check (1.6 eV off, no better than no change), and oxynitrides, the interface's own dipole and the other properties are unchecked.", "properties": {"barrier for holes": {"bar": "missed, with an error in a change of 0.63 eV, where 0.5 was allowed and predicting no change gives 1.03", "least_change_taken_as_resolved": "0.65 eV"}}, "failed": {"barrier for electrons": "an error in a change of 1.63 eV, against a bar of 0.50 and 1.60 for predicting no change"}}, "known_limit": "Against 12 measured cases on GaN and SiC, ten of this method's conduction edges were within about 0.8 eV, as often high as low. MgO's was about 3 eV too low, and that of an oxide of Al and Ti 1.5 eV too high. So a change in the barrier for electrons between insulators was no better than predicting none.", "caveats": ["By our own rule, a cell is partly crystallised if its cations' strongest Bragg peak is over half a perfect crystal's. Glassy ones have 0.15 to 0.4 of it, and some lie between.", "The hybrid's gaps of these glasses can miss those of real films by about 2 eV either way. Silica's is 9.9 eV against a measured 8.9 (Afanas'ev and Stesmans, 2000), and MgO's barriers on GaN are 2.3 eV for holes and 0.1 for electrons, against a measured 1.2 and 2.8 (Supardan and colleagues, 2019)."], "against_photoemission": "This very pair wasn't compared. In the check's TiO₂ on GaN, the insulator's conduction edge over the channel's valence edge is 0.53 eV above one group's measured value, and the barrier for holes is 0.34 eV above one group's measured value. This design may miss by another amount.", "quench_ps": 13.8, "partly_crystallised": false, "strongest_bragg_peak_of_the_cations": 0.243, "barriers_ev": {"electrons": 0.76, "holes": 1.246}, "r2scan_gap_at_one_k_point_ev": 2.209, "largest_force_left_ev_angstrom": 0.411, "structure_from_learned_potential": {"lattice_angstrom": [[9.567, 5.524, 0.0], [-9.567, 5.524, 0.0], [0.0, 0.0, 48.805]], "sites_fractional": [["Ga", 0.0048, 0.5102, 0.5746], ["Ga", 0.1676, 0.8408, 0.5748], ["Ga", 0.9989, 0.0023, 0.5734], ["Ga", 0.1639, 0.3375, 0.5757], ["Ga", 0.336, 0.6681, 0.5743], ["Ga", 0.3321, 0.1707, 0.5747], ["Ga", 0.5008, 0.5033, 0.5746], ["Ga", 0.6688, 0.8347, 0.5727], ["Ga", 0.4958, 0.9996, 0.576], ["Ga", 0.6749, 0.3364, 0.5817], ["Ga", 0.8349, 0.6707, 0.5745], ["Ga", 0.8348, 0.1689, 0.5725], ["N", 0.1727, 0.6756, 0.5613], ["N", 0.3345, 0.0054, 0.5615], ["N", 0.1652, 0.1724, 0.5615], ["N", 0.3321, 0.499, 0.5613], ["N", 0.5013, 0.8367, 0.562], ["N", 0.5071, 0.3357, 0.5647], ["N", 0.6676, 0.6661, 0.5607], ["N", 0.8333, 0.002, 0.5602], ["N", 0.664, 0.1688, 0.564], ["N", 0.8318, 0.5, 0.5634], ["N", 0.0002, 0.8361, 0.5606], ["N", 0.9999, 0.3407, 0.5613], ["Ga", 0.1676, 0.6681, 0.5217], ["Ga", 0.3333, 0.0004, 0.5218], ["Ga", 0.1665, 0.1679, 0.5217], ["Ga", 0.3329, 0.4994, 0.5217], ["Ga", 0.4999, 0.8339, 0.5218], ["Ga", 0.5023, 0.3337, 0.5232], ["Ga", 0.667, 0.6662, 0.5213], ["Ga", 0.8336, 0.0, 0.5209], ["Ga", 0.6654, 0.1676, 0.5229], ["Ga", 0.8321, 0.4989, 0.5227], ["Ga", 0.0001, 0.8334, 0.5213], ["Ga", 0.0009, 0.3349, 0.5216], ["N", 0.0, 0.5, 0.5086], ["N", 0.1667, 0.8333, 0.5086], ["N", 0.0, 0.0, 0.5086], ["N", 0.1667, 0.3333, 0.5086], ["N", 0.3333, 0.6667, 0.5086], ["N", 0.3333, 0.1667, 0.5086], ["N", 0.5, 0.5, 0.5086], ["N", 0.6667, 0.8333, 0.5086], ["N", 0.5, 0.0, 0.5086], ["N", 0.6667, 0.3333, 0.5086], ["N", 0.8333, 0.6667, 0.5086], ["N", 0.8333, 0.1667, 0.5086], ["Ga", 0.0, 0.5, 0.4685], ["Ga", 0.1667, 0.8333, 0.4685], ["Ga", 0.0, 0.0, 0.4685], ["Ga", 0.1667, 0.3333, 0.4685], ["Ga", 0.3333, 0.6667, 0.4685], ["Ga", 0.3333, 0.1667, 0.4685], ["Ga", 0.5, 0.5, 0.4685], ["Ga", 0.6667, 0.8333, 0.4685], ["Ga", 0.5, 0.0, 0.4685], ["Ga", 0.6667, 0.3333, 0.4685], ["Ga", 0.8333, 0.6667, 0.4685], ["Ga", 0.8333, 0.1667, 0.4685], ["N", 0.1667, 0.6667, 0.4553], ["N", 0.3333, 1.0, 0.4553], ["N", 0.1667, 0.1667, 0.4553], ["N", 0.3333, 0.5, 0.4553], ["N", 0.5, 0.8333, 0.4553], ["N", 0.5, 0.3333, 0.4553], ["N", 0.6667, 0.6667, 0.4553], ["N", 0.8333, 1.0, 0.4553], ["N", 0.6667, 0.1667, 0.4553], ["N", 0.8333, 0.5, 0.4553], ["N", 0.0, 0.8333, 0.4553], ["N", 1.0, 0.3333, 0.4553], ["Ga", 0.1667, 0.6667, 0.4152], ["Ga", 0.3333, 1.0, 0.4152], ["Ga", 0.1667, 0.1667, 0.4152], ["Ga", 0.3333, 0.5, 0.4152], ["Ga", 0.5, 0.8333, 0.4152], ["Ga", 0.5, 0.3333, 0.4152], ["Ga", 0.6667, 0.6667, 0.4152], ["Ga", 0.8333, 1.0, 0.4152], ["Ga", 0.6667, 0.1667, 0.4152], ["Ga", 0.8333, 0.5, 0.4152], ["Ga", 0.0, 0.8333, 0.4152], ["Ga", 1.0, 0.3333, 0.4152], ["N", 0.0, 0.5, 0.4021], ["N", 0.1667, 0.8333, 0.4021], ["N", 0.0, 0.0, 0.4021], ["N", 0.1667, 0.3333, 0.4021], ["N", 0.3333, 0.6667, 0.4021], ["N", 0.3333, 0.1667, 0.4021], ["N", 0.5, 0.5, 0.4021], ["N", 0.6667, 0.8333, 0.4021], ["N", 0.5, 0.0, 0.4021], ["N", 0.6667, 0.3333, 0.4021], ["N", 0.8333, 0.6667, 0.4021], ["N", 0.8333, 0.1667, 0.4021], ["Ga", 0.0, 0.5, 0.362], ["Ga", 0.1667, 0.8333, 0.362], ["Ga", 0.0, 0.0, 0.362], ["Ga", 0.1667, 0.3333, 0.362], ["Ga", 0.3333, 0.6667, 0.362], ["Ga", 0.3333, 0.1667, 0.362], ["Ga", 0.5, 0.5, 0.362], ["Ga", 0.6667, 0.8333, 0.362], ["Ga", 0.5, 0.0, 0.362], ["Ga", 0.6667, 0.3333, 0.362], ["Ga", 0.8333, 0.6667, 0.362], ["Ga", 0.8333, 0.1667, 0.362], ["N", 0.1667, 0.6667, 0.3489], ["N", 0.3333, 1.0, 0.3489], ["N", 0.1667, 0.1667, 0.3489], ["N", 0.3333, 0.5, 0.3489], ["N", 0.5, 0.8333, 0.3489], ["N", 0.5, 0.3333, 0.3489], ["N", 0.6667, 0.6667, 0.3489], ["N", 0.8333, 1.0, 0.3489], ["N", 0.6667, 0.1667, 0.3489], ["N", 0.8333, 0.5, 0.3489], ["N", 0.0, 0.8333, 0.3489], ["N", 1.0, 0.3333, 0.3489], ["H", 0.3333, 1.0, 0.328], ["H", 0.1667, 0.1667, 0.328], ["H", 0.3333, 0.5, 0.328], ["H", 0.5, 0.8333, 0.328], ["H", 0.6667, 0.6667, 0.328], ["H", 0.6667, 0.1667, 0.328], ["H", 0.8333, 0.5, 0.328], ["H", 0.0, 0.8333, 0.328], ["H", 1.0, 0.3333, 0.328], ["Ga", 0.9997, 0.5016, 0.0021], ["Ga", 0.1688, 0.8315, 0.9997], ["Ga", 0.0006, 0.001, 0.9998], ["Ga", 0.1662, 0.3322, 0.0014], ["Ga", 0.3334, 0.6647, 0.0001], ["Ga", 0.334, 0.1678, 0.0003], ["Ga", 0.4985, 0.4978, 0.0003], ["Ga", 0.6621, 0.8296, 0.9983], ["Ga", 0.506, 0.0022, 0.9995], ["Ga", 0.6689, 0.3405, 0.9996], ["Ga", 0.8347, 0.6698, 0.0025], ["Ga", 0.8359, 0.1704, 0.0004], ["N", 0.1689, 0.6663, 0.0137], ["N", 0.3371, 0.0011, 0.0118], ["N", 0.1663, 0.1651, 0.0139], ["N", 0.333, 0.4993, 0.0136], ["N", 0.4992, 0.8327, 0.013], ["N", 0.5007, 0.3341, 0.0134], ["N", 0.664, 0.6665, 0.0129], ["N", 0.829, 0.9971, 0.0121], ["N", 0.6696, 0.1727, 0.0124], ["N", 0.834, 0.5025, 0.0149], ["N", 0.0052, 0.8375, 0.013], ["N", 0.0018, 0.3356, 0.0139], ["Ga", 0.1674, 0.6668, 0.0534], ["Ga", 0.3342, 0.0002, 0.0525], ["Ga", 0.1667, 0.1662, 0.0534], ["Ga", 0.3334, 0.5002, 0.0533], ["Ga", 0.5001, 0.8332, 0.0529], ["Ga", 0.5005, 0.3337, 0.0531], ["Ga", 0.6658, 0.6668, 0.0531], ["Ga", 0.8324, 0.999, 0.0526], ["Ga", 0.6671, 0.1679, 0.0527], ["Ga", 0.833, 0.4997, 0.0539], ["Ga", 0.0015, 0.8345, 0.0531], ["Ga", 0.0004, 0.3337, 0.0536], ["N", 0.0, 0.5, 0.0663], ["N", 0.1667, 0.8333, 0.0663], ["N", 0.0, 0.0, 0.0663], ["N", 0.1667, 0.3333, 0.0663], ["N", 0.3333, 0.6667, 0.0663], ["N", 0.3333, 0.1667, 0.0663], ["N", 0.5, 0.5, 0.0663], ["N", 0.6667, 0.8333, 0.0663], ["N", 0.5, 0.0, 0.0663], ["N", 0.6667, 0.3333, 0.0663], ["N", 0.8333, 0.6667, 0.0663], ["N", 0.8333, 0.1667, 0.0663], ["Ga", 0.0, 0.5, 0.1064], ["Ga", 0.1667, 0.8333, 0.1064], ["Ga", 0.0, 0.0, 0.1064], ["Ga", 0.1667, 0.3333, 0.1064], ["Ga", 0.3333, 0.6667, 0.1064], ["Ga", 0.3333, 0.1667, 0.1064], ["Ga", 0.5, 0.5, 0.1064], ["Ga", 0.6667, 0.8333, 0.1064], ["Ga", 0.5, 0.0, 0.1064], ["Ga", 0.6667, 0.3333, 0.1064], ["Ga", 0.8333, 0.6667, 0.1064], ["Ga", 0.8333, 0.1667, 0.1064], ["N", 0.1667, 0.6667, 0.1195], ["N", 0.3333, 1.0, 0.1195], ["N", 0.1667, 0.1667, 0.1195], ["N", 0.3333, 0.5, 0.1195], ["N", 0.5, 0.8333, 0.1195], ["N", 0.5, 0.3333, 0.1195], ["N", 0.6667, 0.6667, 0.1195], ["N", 0.8333, 1.0, 0.1195], ["N", 0.6667, 0.1667, 0.1195], ["N", 0.8333, 0.5, 0.1195], ["N", 0.0, 0.8333, 0.1195], ["N", 1.0, 0.3333, 0.1195], ["Ga", 0.1667, 0.6667, 0.1596], ["Ga", 0.3333, 1.0, 0.1596], ["Ga", 0.1667, 0.1667, 0.1596], ["Ga", 0.3333, 0.5, 0.1596], ["Ga", 0.5, 0.8333, 0.1596], ["Ga", 0.5, 0.3333, 0.1596], ["Ga", 0.6667, 0.6667, 0.1596], ["Ga", 0.8333, 1.0, 0.1596], ["Ga", 0.6667, 0.1667, 0.1596], ["Ga", 0.8333, 0.5, 0.1596], ["Ga", 0.0, 0.8333, 0.1596], ["Ga", 1.0, 0.3333, 0.1596], ["N", 0.0, 0.5, 0.1728], ["N", 0.1667, 0.8333, 0.1728], ["N", 0.0, 0.0, 0.1728], ["N", 0.1667, 0.3333, 0.1728], ["N", 0.3333, 0.6667, 0.1728], ["N", 0.3333, 0.1667, 0.1728], ["N", 0.5, 0.5, 0.1728], ["N", 0.6667, 0.8333, 0.1728], ["N", 0.5, 0.0, 0.1728], ["N", 0.6667, 0.3333, 0.1728], ["N", 0.8333, 0.6667, 0.1728], ["N", 0.8333, 0.1667, 0.1728], ["Ga", 0.0, 0.5, 0.2129], ["Ga", 0.1667, 0.8333, 0.2129], ["Ga", 0.0, 0.0, 0.2129], ["Ga", 0.1667, 0.3333, 0.2129], ["Ga", 0.3333, 0.6667, 0.2129], ["Ga", 0.3333, 0.1667, 0.2129], ["Ga", 0.5, 0.5, 0.2129], ["Ga", 0.6667, 0.8333, 0.2129], ["Ga", 0.5, 0.0, 0.2129], ["Ga", 0.6667, 0.3333, 0.2129], ["Ga", 0.8333, 0.6667, 0.2129], ["Ga", 0.8333, 0.1667, 0.2129], ["N", 0.1667, 0.6667, 0.226], ["N", 0.3333, 1.0, 0.226], ["N", 0.1667, 0.1667, 0.226], ["N", 0.3333, 0.5, 0.226], ["N", 0.5, 0.8333, 0.226], ["N", 0.5, 0.3333, 0.226], ["N", 0.6667, 0.6667, 0.226], ["N", 0.8333, 1.0, 0.226], ["N", 0.6667, 0.1667, 0.226], ["N", 0.8333, 0.5, 0.226], ["N", 0.0, 0.8333, 0.226], ["N", 1.0, 0.3333, 0.226], ["H", 0.3333, 1.0, 0.2469], ["H", 0.1667, 0.1667, 0.2469], ["H", 0.3333, 0.5, 0.2469], ["H", 0.5, 0.8333, 0.2469], ["H", 0.6667, 0.6667, 0.2469], ["H", 0.6667, 0.1667, 0.2469], ["H", 0.8333, 0.5, 0.2469], ["H", 0.0, 0.8333, 0.2469], ["H", 1.0, 0.3333, 0.2469], ["O", 0.7751, 0.2765, 0.8694], ["O", 0.9795, 0.5747, 0.8706], ["O", 0.2906, 0.1614, 0.6113], ["O", 0.2842, 0.0109, 0.6575], ["Ti", 0.6249, 0.9566, 0.9353], ["O", 0.9767, 0.5801, 0.7481], ["O", 0.3123, 0.5991, 0.8318], ["O", 0.9963, 0.379, 0.6517], ["Ti", 0.9316, 0.3985, 0.8875], ["Ti", 0.6491, 0.761, 0.7257], ["Ti", 0.3065, 0.3144, 0.9441], ["O", 0.6644, 0.7251, 0.8169], ["O", 0.5591, 0.8824, 0.8583], ["Nb", 0.9712, 0.1416, 0.9393], ["Nb", 0.8131, 0.7894, 0.7926], ["O", 0.3761, 0.4012, 0.7181], ["O", 0.7717, 0.1739, 0.6619], ["O", 0.5996, 0.0717, 0.9076], ["O", 0.5191, 0.6058, 0.8619], ["O", 0.472, 0.7795, 0.7993], ["O", 0.3361, 0.6461, 0.6118], ["O", 0.1619, 0.2033, 0.9177], ["O", 0.2127, 0.5828, 0.71], ["O", 0.8053, 0.0086, 0.9226], ["Nb", 0.7767, 0.3633, 0.658], ["O", 0.6572, 0.6144, 0.7106], ["O", 0.554, 0.0034, 0.9631], ["O", 0.1868, 0.8076, 0.9628], ["O", 0.1162, 0.9575, 0.8882], ["O", 0.1307, 0.5984, 0.9175], ["O", 0.4732, 0.7969, 0.9178], ["O", 0.1562, 0.8736, 0.7892], ["Ti", 0.1673, 0.5163, 0.6325], ["O", 0.684, 0.8137, 0.6094], ["O", 0.8844, 0.3944, 0.6986], ["O", 0.0861, 0.3721, 0.7397], ["O", 0.4301, 0.2258, 0.9044], ["O", 0.84, 0.6773, 0.9651], ["O", 0.9197, 0.6692, 0.9139], ["Nb", 0.8199, 0.8229, 0.6347], ["O", 0.2521, 0.0818, 0.8401], ["O", 0.7577, 0.818, 0.7579], ["Nb", 0.8483, 0.5374, 0.9461], ["Nb", 0.2711, 0.126, 0.8781], ["O", 0.8255, 0.9903, 0.6535], ["O", 0.9969, 0.0238, 0.9624], ["O", 0.823, 0.7386, 0.8696], ["Ti", 0.5383, 0.4467, 0.6943], ["O", 0.5049, 0.007, 0.6744], ["O", 0.6343, 0.4243, 0.8758], ["O", 0.0019, 0.3001, 0.9089], ["Ti", 0.2963, 0.635, 0.7924], ["O", 0.9806, 0.5167, 0.9648], ["O", 0.3404, 0.1999, 0.9633], ["Nb", 0.2589, 0.7407, 0.9364], ["O", 0.1665, 0.3157, 0.9636], ["O", 0.8938, 0.557, 0.6565], ["O", 0.4752, 0.4754, 0.6649], ["Nb", 0.4783, 0.6243, 0.64], ["O", 0.8595, 0.6933, 0.6122], ["Nb", 0.5086, 0.731, 0.8352], ["Ti", 0.6514, 0.5986, 0.881], ["O", 0.8739, 0.1929, 0.9633], ["O", 0.2313, 0.7015, 0.7657], ["O", 0.6791, 0.9065, 0.7034], ["O", 0.2405, 0.2752, 0.8696], ["O", 0.1559, 0.8651, 0.612], ["O", 0.9882, 0.9964, 0.6112], ["Ti", 0.4963, 0.6408, 0.939], ["O", 0.5115, 0.8175, 0.6514], ["O", 0.311, 0.5018, 0.7727], ["O", 0.1119, 0.4518, 0.8681], ["O", 0.8812, 0.6714, 0.7897], ["O", 0.961, 0.9425, 0.8101], ["O", 0.997, 0.8497, 0.6523], ["Ti", 0.027, 0.7022, 0.6347], ["O", 0.6739, 0.708, 0.6568], ["O", 0.1971, 0.7231, 0.6513], ["O", 0.3326, 0.4745, 0.9163], ["O", 0.2862, 0.7717, 0.8643], ["Nb", 0.6208, 0.2644, 0.8924], ["O", 0.1093, 0.6041, 0.8102], ["Ti", 0.0699, 0.686, 0.7797], ["O", 0.4557, 0.9754, 0.6134], ["Nb", 0.4427, 0.928, 0.8835], ["O", 0.2979, 0.5379, 0.6573], ["O", 0.7119, 0.3397, 0.6207], ["O", 0.6245, 0.7998, 0.9598], ["Nb", 0.3713, 0.9049, 0.6469], ["O", 0.4947, 0.5233, 0.6116], ["Nb", 0.9495, 0.1934, 0.641], ["Ti", 0.1426, 0.6208, 0.8491], ["O", 0.7858, 0.3825, 0.9144], ["O", 0.1037, 0.1615, 0.6536], ["Nb", 0.2973, 0.4992, 0.7336], ["O", 0.0748, 0.7885, 0.8439], ["O", 0.3375, 0.6568, 0.9616], ["O", 0.8542, 0.1634, 0.6094], ["O", 0.4687, 0.6784, 0.7337], ["Nb", 0.0247, 0.4834, 0.7225], ["Ti", 0.1865, 0.3682, 0.8936], ["Ti", 0.1185, 0.9301, 0.821], ["O", 0.4646, 0.4922, 0.9621], ["Nb", 0.1585, 0.0436, 0.636], ["O", 0.4547, 0.0886, 0.8681], ["Ti", 0.6536, 0.9726, 0.6713], ["Ti", 0.984, 0.7563, 0.8816], ["O", 0.6865, 0.3916, 0.9631], ["O", 0.6197, 0.6293, 0.9159], ["O", 0.1339, 0.3544, 0.6131], ["O", 0.3118, 0.897, 0.9111], ["O", 0.0414, 0.5673, 0.6112], ["O", 0.6324, 0.3545, 0.6799]]}, "structure_after_r2scan": {"lattice_angstrom": [[9.567, 5.524, 0.0], [-9.567, 5.524, 0.0], [0.0, 0.0, 48.805]], "sites_fractional": [["Ga", 0.0057, 0.5086, 0.5746], ["Ga", 0.1685, 0.839, 0.5746], ["Ga", 0.9994, 0.0004, 0.5736], ["Ga", 0.1646, 0.3351, 0.5752], ["Ga", 0.3364, 0.6662, 0.5745], ["Ga", 0.3327, 0.1688, 0.5746], ["Ga", 0.5013, 0.5015, 0.5744], ["Ga", 0.6698, 0.8331, 0.5727], ["Ga", 0.4968, 0.998, 0.576], ["Ga", 0.6762, 0.3345, 0.5812], ["Ga", 0.8358, 0.6688, 0.5743], ["Ga", 0.8355, 0.167, 0.5726], ["N", 0.1734, 0.674, 0.5614], ["N", 0.3356, 0.004, 0.5616], ["N", 0.1657, 0.1701, 0.5616], ["N", 0.3328, 0.4978, 0.5613], ["N", 0.502, 0.8349, 0.5621], ["N", 0.5075, 0.3341, 0.5646], ["N", 0.6683, 0.6646, 0.5607], ["N", 0.8344, 0.0006, 0.5602], ["N", 0.6652, 0.167, 0.5639], ["N", 0.8333, 0.4988, 0.5633], ["N", 0.0011, 0.8349, 0.5607], ["N", 0.0003, 0.3389, 0.5614], ["Ga", 0.1678, 0.668, 0.5217], ["Ga", 0.3335, 0.0003, 0.5218], ["Ga", 0.1665, 0.1675, 0.5217], ["Ga", 0.333, 0.4994, 0.5217], ["Ga", 0.4999, 0.8337, 0.5219], ["Ga", 0.5023, 0.3335, 0.5231], ["Ga", 0.6671, 0.666, 0.5213], ["Ga", 0.8338, 0.9999, 0.5209], ["Ga", 0.6655, 0.1673, 0.5228], ["Ga", 0.8324, 0.4989, 0.5226], ["Ga", 0.0002, 0.8334, 0.5214], ["Ga", 0.0008, 0.3347, 0.5216], ["N", 0.0, 0.5, 0.5086], ["N", 0.1667, 0.8333, 0.5086], ["N", 0.0, 0.0, 0.5086], ["N", 0.1667, 0.3333, 0.5086], ["N", 0.3333, 0.6667, 0.5086], ["N", 0.3333, 0.1667, 0.5086], ["N", 0.5, 0.5, 0.5086], ["N", 0.6667, 0.8333, 0.5086], ["N", 0.5, 0.0, 0.5086], ["N", 0.6667, 0.3333, 0.5086], ["N", 0.8333, 0.6667, 0.5086], ["N", 0.8333, 0.1667, 0.5086], ["Ga", 0.0, 0.5, 0.4685], ["Ga", 0.1667, 0.8333, 0.4685], ["Ga", 0.0, 0.0, 0.4685], ["Ga", 0.1667, 0.3333, 0.4685], ["Ga", 0.3333, 0.6667, 0.4685], ["Ga", 0.3333, 0.1667, 0.4685], ["Ga", 0.5, 0.5, 0.4685], ["Ga", 0.6667, 0.8333, 0.4685], ["Ga", 0.5, 0.0, 0.4685], ["Ga", 0.6667, 0.3333, 0.4685], ["Ga", 0.8333, 0.6667, 0.4685], ["Ga", 0.8333, 0.1667, 0.4685], ["N", 0.1667, 0.6667, 0.4553], ["N", 0.3333, 1.0, 0.4553], ["N", 0.1667, 0.1667, 0.4553], ["N", 0.3333, 0.5, 0.4553], ["N", 0.5, 0.8333, 0.4553], ["N", 0.5, 0.3333, 0.4553], ["N", 0.6667, 0.6667, 0.4553], ["N", 0.8333, 1.0, 0.4553], ["N", 0.6667, 0.1667, 0.4553], ["N", 0.8333, 0.5, 0.4553], ["N", 0.0, 0.8333, 0.4553], ["N", 1.0, 0.3333, 0.4553], ["Ga", 0.1667, 0.6667, 0.4152], ["Ga", 0.3333, 1.0, 0.4152], ["Ga", 0.1667, 0.1667, 0.4152], ["Ga", 0.3333, 0.5, 0.4152], ["Ga", 0.5, 0.8333, 0.4152], ["Ga", 0.5, 0.3333, 0.4152], ["Ga", 0.6667, 0.6667, 0.4152], ["Ga", 0.8333, 1.0, 0.4152], ["Ga", 0.6667, 0.1667, 0.4152], ["Ga", 0.8333, 0.5, 0.4152], ["Ga", 0.0, 0.8333, 0.4152], ["Ga", 1.0, 0.3333, 0.4152], ["N", 0.0, 0.5, 0.4021], ["N", 0.1667, 0.8333, 0.4021], ["N", 0.0, 0.0, 0.4021], ["N", 0.1667, 0.3333, 0.4021], ["N", 0.3333, 0.6667, 0.4021], ["N", 0.3333, 0.1667, 0.4021], ["N", 0.5, 0.5, 0.4021], ["N", 0.6667, 0.8333, 0.4021], ["N", 0.5, 0.0, 0.4021], ["N", 0.6667, 0.3333, 0.4021], ["N", 0.8333, 0.6667, 0.4021], ["N", 0.8333, 0.1667, 0.4021], ["Ga", 0.0, 0.5, 0.362], ["Ga", 0.1667, 0.8333, 0.362], ["Ga", 0.0, 0.0, 0.362], ["Ga", 0.1667, 0.3333, 0.362], ["Ga", 0.3333, 0.6667, 0.362], ["Ga", 0.3333, 0.1667, 0.362], ["Ga", 0.5, 0.5, 0.362], ["Ga", 0.6667, 0.8333, 0.362], ["Ga", 0.5, 0.0, 0.362], ["Ga", 0.6667, 0.3333, 0.362], ["Ga", 0.8333, 0.6667, 0.362], ["Ga", 0.8333, 0.1667, 0.362], ["N", 0.1667, 0.6667, 0.3489], ["N", 0.3333, 1.0, 0.3489], ["N", 0.1667, 0.1667, 0.3489], ["N", 0.3333, 0.5, 0.3489], ["N", 0.5, 0.8333, 0.3489], ["N", 0.5, 0.3333, 0.3489], ["N", 0.6667, 0.6667, 0.3489], ["N", 0.8333, 1.0, 0.3489], ["N", 0.6667, 0.1667, 0.3489], ["N", 0.8333, 0.5, 0.3489], ["N", 0.0, 0.8333, 0.3489], ["N", 1.0, 0.3333, 0.3489], ["H", 0.3333, 1.0, 0.328], ["H", 0.1667, 0.1667, 0.328], ["H", 0.3333, 0.5, 0.328], ["H", 0.5, 0.8333, 0.328], ["H", 0.6667, 0.6667, 0.328], ["H", 0.6667, 0.1667, 0.328], ["H", 0.8333, 0.5, 0.328], ["H", 0.0, 0.8333, 0.328], ["H", 1.0, 0.3333, 0.328], ["Ga", 0.9962, 0.4984, 0.0012], ["Ga", 0.1662, 0.8324, 0.0001], ["Ga", 0.9983, 0.9989, 0.0006], ["Ga", 0.1609, 0.3291, 0.0015], ["Ga", 0.3297, 0.6637, 0.9994], ["Ga", 0.3318, 0.168, 0.0002], ["Ga", 0.4948, 0.4974, 0.0001], ["Ga", 0.6607, 0.8293, 0.9993], ["Ga", 0.4988, 0.9985, 0.9999], ["Ga", 0.6655, 0.3374, 0.9995], ["Ga", 0.8331, 0.6668, 0.0011], ["Ga", 0.8283, 0.1627, 0.999], ["N", 0.1649, 0.6647, 0.0131], ["N", 0.3337, 0.0016, 0.0125], ["N", 0.1641, 0.1642, 0.014], ["N", 0.3281, 0.4977, 0.0134], ["N", 0.4961, 0.8304, 0.0132], ["N", 0.4992, 0.3345, 0.0133], ["N", 0.6632, 0.6648, 0.0124], ["N", 0.8279, 0.996, 0.0126], ["N", 0.6654, 0.1686, 0.0121], ["N", 0.8314, 0.4999, 0.0144], ["N", 0.001, 0.8343, 0.0131], ["N", 0.9938, 0.3289, 0.0128], ["Ga", 0.1669, 0.6665, 0.0531], ["Ga", 0.3337, 0.0006, 0.0529], ["Ga", 0.1666, 0.1663, 0.0535], ["Ga", 0.3328, 0.5002, 0.0532], ["Ga", 0.4994, 0.8328, 0.053], ["Ga", 0.5003, 0.3338, 0.0531], ["Ga", 0.666, 0.6665, 0.0529], ["Ga", 0.8324, 0.9994, 0.0528], ["Ga", 0.6668, 0.1675, 0.0526], ["Ga", 0.8328, 0.4997, 0.0536], ["Ga", 0.0005, 0.8336, 0.0532], ["Ga", 0.9988, 0.3325, 0.0531], ["N", 0.0, 0.5, 0.0663], ["N", 0.1667, 0.8333, 0.0663], ["N", 0.0, 0.0, 0.0663], ["N", 0.1667, 0.3333, 0.0663], ["N", 0.3333, 0.6667, 0.0663], ["N", 0.3333, 0.1667, 0.0663], ["N", 0.5, 0.5, 0.0663], ["N", 0.6667, 0.8333, 0.0663], ["N", 0.5, 0.0, 0.0663], ["N", 0.6667, 0.3333, 0.0663], ["N", 0.8333, 0.6667, 0.0663], ["N", 0.8333, 0.1667, 0.0663], ["Ga", 0.0, 0.5, 0.1064], ["Ga", 0.1667, 0.8333, 0.1064], ["Ga", 0.0, 0.0, 0.1064], ["Ga", 0.1667, 0.3333, 0.1064], ["Ga", 0.3333, 0.6667, 0.1064], ["Ga", 0.3333, 0.1667, 0.1064], ["Ga", 0.5, 0.5, 0.1064], ["Ga", 0.6667, 0.8333, 0.1064], ["Ga", 0.5, 0.0, 0.1064], ["Ga", 0.6667, 0.3333, 0.1064], ["Ga", 0.8333, 0.6667, 0.1064], ["Ga", 0.8333, 0.1667, 0.1064], ["N", 0.1667, 0.6667, 0.1195], ["N", 0.3333, 1.0, 0.1195], ["N", 0.1667, 0.1667, 0.1195], ["N", 0.3333, 0.5, 0.1195], ["N", 0.5, 0.8333, 0.1195], ["N", 0.5, 0.3333, 0.1195], ["N", 0.6667, 0.6667, 0.1195], ["N", 0.8333, 1.0, 0.1195], ["N", 0.6667, 0.1667, 0.1195], ["N", 0.8333, 0.5, 0.1195], ["N", 0.0, 0.8333, 0.1195], ["N", 1.0, 0.3333, 0.1195], ["Ga", 0.1667, 0.6667, 0.1596], ["Ga", 0.3333, 1.0, 0.1596], ["Ga", 0.1667, 0.1667, 0.1596], ["Ga", 0.3333, 0.5, 0.1596], ["Ga", 0.5, 0.8333, 0.1596], ["Ga", 0.5, 0.3333, 0.1596], ["Ga", 0.6667, 0.6667, 0.1596], ["Ga", 0.8333, 1.0, 0.1596], ["Ga", 0.6667, 0.1667, 0.1596], ["Ga", 0.8333, 0.5, 0.1596], ["Ga", 0.0, 0.8333, 0.1596], ["Ga", 1.0, 0.3333, 0.1596], ["N", 0.0, 0.5, 0.1728], ["N", 0.1667, 0.8333, 0.1728], ["N", 0.0, 0.0, 0.1728], ["N", 0.1667, 0.3333, 0.1728], ["N", 0.3333, 0.6667, 0.1728], ["N", 0.3333, 0.1667, 0.1728], ["N", 0.5, 0.5, 0.1728], ["N", 0.6667, 0.8333, 0.1728], ["N", 0.5, 0.0, 0.1728], ["N", 0.6667, 0.3333, 0.1728], ["N", 0.8333, 0.6667, 0.1728], ["N", 0.8333, 0.1667, 0.1728], ["Ga", 0.0, 0.5, 0.2129], ["Ga", 0.1667, 0.8333, 0.2129], ["Ga", 0.0, 0.0, 0.2129], ["Ga", 0.1667, 0.3333, 0.2129], ["Ga", 0.3333, 0.6667, 0.2129], ["Ga", 0.3333, 0.1667, 0.2129], ["Ga", 0.5, 0.5, 0.2129], ["Ga", 0.6667, 0.8333, 0.2129], ["Ga", 0.5, 0.0, 0.2129], ["Ga", 0.6667, 0.3333, 0.2129], ["Ga", 0.8333, 0.6667, 0.2129], ["Ga", 0.8333, 0.1667, 0.2129], ["N", 0.1667, 0.6667, 0.226], ["N", 0.3333, 1.0, 0.226], ["N", 0.1667, 0.1667, 0.226], ["N", 0.3333, 0.5, 0.226], ["N", 0.5, 0.8333, 0.226], ["N", 0.5, 0.3333, 0.226], ["N", 0.6667, 0.6667, 0.226], ["N", 0.8333, 1.0, 0.226], ["N", 0.6667, 0.1667, 0.226], ["N", 0.8333, 0.5, 0.226], ["N", 0.0, 0.8333, 0.226], ["N", 1.0, 0.3333, 0.226], ["H", 0.3333, 1.0, 0.2469], ["H", 0.1667, 0.1667, 0.2469], ["H", 0.3333, 0.5, 0.2469], ["H", 0.5, 0.8333, 0.2469], ["H", 0.6667, 0.6667, 0.2469], ["H", 0.6667, 0.1667, 0.2469], ["H", 0.8333, 0.5, 0.2469], ["H", 0.0, 0.8333, 0.2469], ["H", 1.0, 0.3333, 0.2469], ["O", 0.7827, 0.2645, 0.8675], ["O", 0.9791, 0.557, 0.8711], ["O", 0.2909, 0.155, 0.6113], ["O", 0.2881, 0.0068, 0.6574], ["Ti", 0.6486, 0.9837, 0.9403], ["O", 0.9985, 0.5731, 0.7493], ["O", 0.3245, 0.576, 0.8342], ["O", 0.9952, 0.3698, 0.6512], ["Ti", 0.9281, 0.3824, 0.8878], ["Ti", 0.6571, 0.7497, 0.7267], ["Ti", 0.2994, 0.3235, 0.946], ["O", 0.6804, 0.6995, 0.8165], ["O", 0.5708, 0.8462, 0.86], ["Nb", 0.9691, 0.1203, 0.9372], ["Nb", 0.8298, 0.7727, 0.793], ["O", 0.3844, 0.387, 0.7187], ["O", 0.775, 0.1658, 0.6625], ["O", 0.6162, 0.0704, 0.9103], ["O", 0.5387, 0.5729, 0.8623], ["O", 0.4866, 0.7455, 0.8005], ["O", 0.3362, 0.6426, 0.6121], ["O", 0.1638, 0.1879, 0.9186], ["O", 0.2281, 0.5716, 0.7111], ["O", 0.8195, 0.9933, 0.9189], ["Nb", 0.7835, 0.3576, 0.6571], ["O", 0.6653, 0.6074, 0.7099], ["O", 0.5252, 0.9906, 0.9627], ["O", 0.1937, 0.8309, 0.9632], ["O", 0.0896, 0.9234, 0.8916], ["O", 0.12, 0.6357, 0.9192], ["O", 0.48, 0.8009, 0.9184], ["O", 0.1812, 0.8615, 0.792], ["Ti", 0.1664, 0.506, 0.6319], ["O", 0.6889, 0.813, 0.6092], ["O", 0.8978, 0.3925, 0.6988], ["O", 0.0953, 0.3576, 0.7396], ["O", 0.4178, 0.1856, 0.8991], ["O", 0.8465, 0.6615, 0.9639], ["O", 0.8547, 0.6226, 0.91], ["Nb", 0.8209, 0.8154, 0.6343], ["O", 0.2546, 0.0539, 0.8464], ["O", 0.7732, 0.8002, 0.7582], ["Nb", 0.8411, 0.5139, 0.9448], ["Nb", 0.2412, 0.1033, 0.8826], ["O", 0.8255, 0.9815, 0.654], ["O", 0.9937, 0.0144, 0.9631], ["O", 0.8285, 0.7244, 0.8661], ["Ti", 0.5451, 0.4389, 0.6939], ["O", 0.5076, 0.9999, 0.6746], ["O", 0.6383, 0.4072, 0.8803], ["O", 0.005, 0.2895, 0.9102], ["Ti", 0.3089, 0.6086, 0.7948], ["O", 0.9742, 0.4935, 0.9637], ["O", 0.339, 0.2082, 0.9635], ["Nb", 0.2672, 0.7677, 0.9367], ["O", 0.147, 0.3082, 0.9634], ["O", 0.8983, 0.5518, 0.6563], ["O", 0.4766, 0.4687, 0.6654], ["Nb", 0.4781, 0.6175, 0.6402], ["O", 0.8603, 0.6877, 0.612], ["Nb", 0.5229, 0.6955, 0.8371], ["Ti", 0.6749, 0.5893, 0.8856], ["O", 0.8168, 0.1302, 0.9604], ["O", 0.2505, 0.6822, 0.7678], ["O", 0.6782, 0.8922, 0.7041], ["O", 0.2158, 0.2491, 0.869], ["O", 0.1586, 0.8601, 0.612], ["O", 0.9898, 0.9928, 0.6115], ["Ti", 0.4996, 0.6571, 0.9394], ["O", 0.5139, 0.8113, 0.6513], ["O", 0.3139, 0.4728, 0.7743], ["O", 0.1194, 0.4472, 0.8698], ["O", 0.9015, 0.6581, 0.7906], ["O", 0.9777, 0.9264, 0.8113], ["O", 0.0004, 0.8447, 0.6521], ["Ti", 0.0332, 0.6994, 0.6352], ["O", 0.6748, 0.6991, 0.6563], ["O", 0.2002, 0.7212, 0.6518], ["O", 0.3257, 0.4655, 0.9162], ["O", 0.3007, 0.7586, 0.8654], ["Nb", 0.6201, 0.2353, 0.8894], ["O", 0.1208, 0.5854, 0.8119], ["Ti", 0.0917, 0.6736, 0.7809], ["O", 0.4613, 0.9746, 0.6137], ["Nb", 0.4627, 0.9079, 0.8838], ["O", 0.298, 0.5291, 0.657], ["O", 0.7176, 0.3351, 0.6203], ["O", 0.6317, 0.8109, 0.9608], ["Nb", 0.3757, 0.901, 0.6468], ["O", 0.4958, 0.5197, 0.6116], ["Nb", 0.9487, 0.182, 0.641], ["Ti", 0.1497, 0.6124, 0.8503], ["O", 0.7927, 0.3566, 0.9142], ["O", 0.1048, 0.155, 0.6541], ["Nb", 0.3071, 0.483, 0.7351], ["O", 0.0842, 0.7677, 0.8456], ["O", 0.3356, 0.6669, 0.961], ["O", 0.8533, 0.1556, 0.6095], ["O", 0.4789, 0.6629, 0.7367], ["Nb", 0.0386, 0.4735, 0.7226], ["Ti", 0.1836, 0.3562, 0.8933], ["Ti", 0.1307, 0.9119, 0.8229], ["O", 0.4568, 0.4976, 0.9626], ["Nb", 0.1611, 0.0384, 0.6363], ["O", 0.5103, 0.0719, 0.8649], ["Ti", 0.6556, 0.9633, 0.6721], ["Ti", 0.9763, 0.732, 0.8818], ["O", 0.6805, 0.3763, 0.9622], ["O", 0.6134, 0.6361, 0.9165], ["O", 0.1359, 0.3471, 0.6128], ["O", 0.3286, 0.9096, 0.9084], ["O", 0.045, 0.5621, 0.6112], ["O", 0.6389, 0.3487, 0.6789]]}, "definitions": "The barrier for holes is the channel's valence edge less the insulator's, and that for electrons is the insulator's conduction edge less the channel's. By our own rule, the glass's valence edge passes over one filled level for every 20 anions, which in oxides usually puts it 0.2 to 0.7 eV under the highest, and with nitrogen can put it further. Its conduction edge passes over up to as many empty levels that are spread over fewer than ten atoms.", "run_times": ["r²SCAN and HSE06 on the channel's crystal (4 atoms): 11 s on 16 vCPUs (Intel Xeon).", "melt, quench and vibrations of the glass with PET-MAD, 6 runs (104 atoms): 1,582 to 1,771 s each on 4 vCPUs (AMD EPYC).", "r²SCAN relaxation of the glass in the DFT code, 6 runs (104 atoms): 267 to 966 s each on 16 vCPUs (AMD EPYC, Intel Xeon).", "levels of the glass in the DFT code, once with HSE06 and twice with dielectric-dependent PBE0, 6 runs (104 atoms): 393 to 732 s each on 16 vCPUs (AMD EPYC, Intel Xeon).", "melt and quench of the insulator on the channel with PET-MAD, 10 runs (281 atoms): 869 to 2,009 s each on 16 vCPUs (AMD EPYC, Intel Xeon).", "r²SCAN relaxation of the stack in the DFT code, 10 runs (371 atoms): 467 to 696 s each on 16 vCPUs (AMD EPYC, Intel Xeon)."]}